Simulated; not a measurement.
{"formula": "Hf5Ru4Au", "space_group": "P4/mmm", "property": "relaxed structure and formation energy", "method": {"name": "r²SCAN", "program": "our DFT code", "known_error": "On alloys and other crystals with few anions or none in our tests, it missed measured formation enthalpies by 0.05 eV per atom and volumes by 1.5% on average. Its competing phases and elements may have used any of our builds. Put on one zero, their energies agreed within 0.13 meV per atom in nine of ten, but about one magnetic run in fifty ended in another state."}, "notes": ["A learned potential took the relaxation's first steps, and DFT finished it. No distortion of lower symmetry was looked for, except any that an order of spins or orbitals brings, so the crystal may be unstable against one.", "The values with spin–orbit coupling rest on a further run, with no atom moved. All the others leave it out. In our tests on six compounds, our DFT code and VASP differed by 0.01 eV per atom on average in the coupling's effect on the formation energy.", "The hull is built from a list of measured and predicted phases of these elements, in the same method. Most of those were relaxed by a learned potential and then loosely by DFT, which in a few left the potential's cell as it was.", "In our tests the cohesive energies of 22 transition metals missed by 0.4 eV per atom on average, and a compound carries its elements' errors in proportion.", "The states at the Fermi level are averaged over about 0.1 eV.", "A label such as Hf1 counts that element's sites, in the structure's order.", "The formation energy is relative to hcp Hf, hcp Ru and fcc Au.", "Our list of phases has no other structure of this formula, so none was compared."], "values": {"formation_energy_eV_per_atom": -0.769, "energy_above_hull_meV_per_atom": 39, "cohesive_energy_eV_per_atom": 6.81, "band_gap_eV": 0.0, "states_at_fermi_level_per_eV_per_atom": 0.32, "unenhanced_sommerfeld_coefficient_mJ_per_K2_per_mol_of_atoms": 0.74, "density_g_per_cm3": 14.26, "volume_Å3_per_atom": 17.39, "magnetic_order": "none", "formation_energy_with_spin_orbit_eV_per_atom": -0.782, "band_gap_with_spin_orbit_eV": 0.0, "states_at_fermi_level_with_spin_orbit_per_eV_per_atom": 0.32, "dimensions_of_bonding": 3, "is_polar": false, "nearest_neighbours_Å": {"Hf–Ru": 2.79, "Hf–Au": 2.96}, "neighbours": {"Hf1": "8 Ru at 2.79 Å and 6 Hf (4 at 3.22 and 2 at 3.24 Å)", "Hf2": "8 Ru (4 at 2.79 and 4 at 2.81 Å) and 6 Hf (4 at 3.22, 1 at 3.24 and 1 at 3.27 Å)", "Hf3": "4 Ru at 2.80 Å, 4 Au at 2.96 Å and 6 Hf (4 at 3.22, 1 at 3.27 and 1 at 3.77 Å)", "Ru1": "8 Hf at 2.79 Å and 6 Ru (4 at 3.22, 1 at 3.24 and 1 at 3.26 Å)", "Ru2": "8 Hf (4 at 2.80 and 4 at 2.81 Å) and 5 Ru (4 at 3.22 and 1 at 3.26 Å)", "Au": "8 Hf at 2.96 Å and 4 Au at 3.22 Å"}, "shortest_distances_of_other_pairs_Å": {"Ru–Au": 3.51}, "lowest_mixture_of_other_formulas": [{"formula": "HfRu", "space_group": "Pm-3m", "share_of_atoms": 0.8, "formation_energy_eV_per_atom": -0.864, "structure_is_from": "the Materials Project"}, {"formula": "HfAu", "space_group": "P4/nmm", "share_of_atoms": 0.2, "formation_energy_eV_per_atom": -0.584, "structure_is_from": "the Materials Project"}], "energy_above_that_mixture_meV_per_atom": 39}, "structure": {"cell": {"a": 3.219, "c": 16.79}, "sites": [["Hf", "1a", 0, 0, 0], ["Hf", "2g", 0, 0, 0.1931], ["Hf", "2g", 0, 0, 0.3876], ["Ru", "2h", 0.5, 0.5, 0.0966], ["Ru", "2h", 0.5, 0.5, 0.2908], ["Au", "1d", 0.5, 0.5, 0.5]], "relaxed_in": "r²SCAN", "before_relaxation": {"source": "a calculated one from the Alexandria database", "space_group": "P4/mmm", "cell": {"a": 3.23, "c": 16.867}, "sites": [["Hf", "1a", 0, 0, 0], ["Hf", "2g", 0, 0, 0.1937], ["Hf", "2g", 0, 0, 0.3883], ["Ru", "2h", 0.5, 0.5, 0.0966], ["Ru", "2h", 0.5, 0.5, 0.2909], ["Au", "1d", 0.5, 0.5, 0.5]]}}, "notes_on_the_results": {"notes": ["No lower state came from starting with parallel or opposed spins."]}, "run_times": {"relaxation_and_ground_state": ["The learned potential PET-MAD, first guess at the structure, which DFT may not use (10 atoms): 11 s on 4 vCPUs (AMD EPYC).", "Our DFT code, r²SCAN single point, 7 runs (10 atoms): from 18 s (256 k-points, light settings) to 66 s (256 k-points, spin-polarised, light settings) on 4 vCPUs (Intel Xeon), summing to 4.1 min.", "Our DFT code, r²SCAN single point, 4 runs (20 atoms, 128 k-points, spin-polarised, light settings): 13 to 35 s each on 16 vCPUs, summing to 88 s.", "Our DFT code, r²SCAN relaxation, 2 runs (10 atoms, 5 steps): 12 s (256 k-points) and 21 s (484 k-points) on 16 vCPUs (Intel Xeon).", "Our DFT code, r²SCAN single point with band energies (10 atoms, 288 k-points, bands at 145 k-points): 9 s on 16 vCPUs (AMD EPYC).", "Our DFT code, r²SCAN single point with density of states (10 atoms, 98 k-points, 784-point k-mesh for the density of states): 21 s on 4 vCPUs (Intel Xeon).", "Our DFT code, r²SCAN+SOC single point with density of states (10 atoms, 98 k-points, 784-point k-mesh for the density of states): 19 s on 16 vCPUs (AMD EPYC).", "Together these used 58 vCPU-minutes."]}}